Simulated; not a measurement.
{"formula": "Ca2Nb2O7", "space_group": "Cmc2_1", "property": "spontaneous polarisation and its reversal", "method": {"name": "r²SCAN, by the Berry phase along a path from a relaxed non-polar structure, at 0 K", "program": "The DFT code, with our own scripts for that structure, the path, the branch and the barrier", "known_error": "In our tests on 22 ferroelectric phases, the polarisation at 0 K was typically 28% from the one measured at finite temperature and usually too high, by half or more in all five with barriers under 5 meV per atom. At worst it was 6.6 times the measured one in SrBi₂Ta₂O₉ and 3.5 times in Sn₂P₂S₆, or 1.9 and 2.3 times other published values, which we took up only after seeing those misses. No measurement tests the barrier or the field."}, "notes": ["The polarisation is the change from the reference, a non-polar structure halfway to the reversed crystal, on the one branch that the Berry phase follows over 7 points of a path from there to the crystal, which are interpolated and not relaxed. It is the charge that this route carries, and one that moves other atoms, or turns whole molecules, can give another size or the opposite sign.", "The reference was relaxed with its symmetry held, and is given with its own axes, origin and order of sites.", "The reference is the top of the path. Another route could be easier.", "The ideal field comes from the path's steepest slope of the energy against the polarisation, with the whole crystal turning over at once. Real crystals switch at far lower fields, by moving the walls between domains, if they don't break down first.", "Of four far references that were found, DFT was given only the two that a learned potential, PET-OMat, chose after relaxing each itself. No value here is the potential's.", "References were sought only in the crystal's primitive cell. An antipolar order that needs a larger cell wasn't tried, and could lie far lower, even below the crystal.", "The remaining notes are on the crystal's structure and ground state.", "In a wide-gap oxide of Ti, V, Nb, Ta, Mo or W, the gap in r²SCAN is typically 0 to 15% below the measured edge of absorption, by our tests."], "caution": "Some of these results are doubtful; see the notes after them.", "structure": {"cell": {"a": 3.879, "b": 26.363, "c": 5.594}, "sites": [["Ca", "4a", 0, 0.0505, 0], ["Ca", "4a", 0, 0.2127, 0.4448], ["Nb", "4a", 0, 0.3388, 0.4875], ["Nb", "4a", 0, 0.4415, 0.0109], ["O", "4a", 0, 0.0452, 0.5534], ["O", "4a", 0, 0.1485, 0.0271], ["O", "4a", 0, 0.2829, 0.6988], ["O", "4a", 0, 0.3007, 0.2139], ["O", "4a", 0, 0.3839, 0.8358], ["O", "4a", 0, 0.4111, 0.339], ["O", "4a", 0, 0.4858, 0.735]], "relaxed_in": "r²SCAN", "starting_structure": "a guess, made by putting other elements into another crystal's structure, and relaxing or resizing it with learned potentials"}, "values": {"spontaneous_polarisation_μC_per_cm2": 35.6, "switching_barrier_upper_bound_meV_per_atom": 25.5, "polar_well_depth_upper_bound_meV_per_atom": 25.5, "ideal_switching_field_upper_bound_MV_per_cm": 13.5, "its_components_along_the_axes_μC_per_cm2": {"c": -35.6}, "quanta_between_branches_μC_per_cm2": {"c": 31.3}, "shifts_along_the_polarisation_Å": {"Ca1": 0.12, "Ca2": 0.43, "Nb1": 0.19, "Nb2": 0.06, "O1": -0.18, "O2": -0.03, "O3": 0.38, "O4": 0.35, "O5": -0.43, "O6": -0.3, "O7": 0.21}, "reference_band_gap_eV": 2.71, "reference_energy_above_the_crystal_meV_per_atom": 25.5, "reference_structure": {"space_group": "Cmcm", "cell": {"a": 3.89, "b": 26.988, "c": 5.592}, "sites": [["Ca", "4c", 0, 0.2815, 0.25], ["Ca", "4c", 0, 0.5544, 0.25], ["Nb", "4c", 0, 0.1608, 0.25], ["Nb", "4c", 0, 0.9451, 0.25], ["O", "4a", 0, 0, 0], ["O", "4c", 0, 0.4549, 0.25], ["O", "4c", 0, 0.6488, 0.25], ["O", "8f", 0, 0.0991, 0.0134], ["O", "8f", 0, 0.2083, 0.0049]]}}, "ground_state": {"method": "r²SCAN", "program": "dft", "energy_above_hull_meV_per_atom": 22, "magnetic_order": "none"}, "notes_on_the_results": {"notes": ["The shifts of the crystal's sites run from the reference to the crystal, and are measured from the mean of the O atoms. The largest shift in any direction is 0.62 Å, of O.", "The path has a gap at every point that was calculated.", "Another reference, in space group Cmcm, lies 188 meV per atom above the crystal. Its unrelaxed path's barrier is 188 meV per atom. By that route the polarisation would be 27.1 μC/cm² along +c, since other atoms end in other places, and so more or less charge is carried across the crystal.", "The search went on to far references, which take a large shear, or a shift of over 1.2 Å for some atom or 0.56 Å as a root mean square. Their paths' values are printed only for comparison, since a real crystal may well not switch by so long a route.", "A far one, in space group P-1, lies 284 meV per atom above the crystal. Its unrelaxed path's barrier is 284 meV per atom, and it carries 67.0 μC/cm².", "A far one, in space group C2/m, lies 37.2 meV per atom above the crystal. Its unrelaxed path's barrier is 647 meV per atom, and it carries 35.6 μC/cm².", "The remaining notes are on the crystal's structure and ground state.", "The crystal lies 22 meV per atom above another structure of this formula, in space group Pna2_1."]}, "run_times": {"this_property": ["r²SCAN relaxation, 7 runs (22 atoms): from 11 s (40 k-points, 10 steps) to 31 s (36 k-points, 16 steps) on 16 vCPUs (Intel Xeon), summing to 2.5 min.", "r²SCAN single point, 3 runs (22 atoms): from 9 s (160 k-points) to 24 s (168 k-points) on 16 vCPUs (Intel Xeon), summing to 44 s.", "r²SCAN single point with band energies, 5 runs (22 atoms): from 12 s (40 k-points, bands at 62 k-points) to 42 s (84 k-points, bands at 274 k-points) on 16 vCPUs (Intel Xeon), summing to 2.5 min.", "r²SCAN single point with band energies, 3 runs (22 atoms): from 15 s (36 k-points, bands at 7 k-points) to 42 s (40 k-points, bands at 22 k-points) on 4 vCPUs (Intel Xeon), summing to 76 s.", "r²SCAN single point with Berry-phase polarisation, 33 runs (22 atoms, 245 k-points): 12 to 76 s each on 16 vCPUs, summing to 20 min.", "The learned potential PET-OMat, screening of polarisation-switching paths (22 atoms, 4 paths): 32 s on 4 vCPUs (AMD EPYC).", "Together these used 7.0 vCPU-hours."]}}